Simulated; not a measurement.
{"formula": "LaC6N9", "space_group": "Cmcm", "property": "electronic permittivity and Born charges", "method": {"name": "HSE06 perturbation theory, with the ions held, on the structure from r²SCAN", "program": "dft", "known_error": "In our tests of HSE06 on 19 crystals without moments, the electronic permittivity was typically 2% from the measured one, and at worst 35% too low."}, "notes": ["The indices and the reflectance, at normal incidence, hold well below the gap and above the vibrations, and the polarisability is by Clausius and Mossotti's relation. A single permittivity is a mean over directions, and the single index and the reflectance follow from the mean electronic permittivity. The principal indices are listed lowest first, and the birefringence is their spread.", "Tensors have x along a and y in the plane of a and b, and a Born tensor is that of the atom at its site's listed position, with a row for each direction of the field. An element's sites are numbered in the structure's order.", "The structure's stability wasn't tested in HSE06.", "The remaining notes are on the crystal's structure and ground state.", "The gap in r²SCAN is typically 20 to 30% too narrow, by our tests."], "structure": {"cell": {"a": 7.965, "b": 11.714, "c": 10.372}, "sites": [["La", "4c", 0, 0.2131, 0.25], ["C", "8g", 0.1408, 0.9137, 0.25], ["C", "16h", 0.1418, 0.3556, 0.5497], ["N", "4c", 0, 0.9696, 0.25], ["N", "8f", 0, 0.3412, 0.0098], ["N", "8g", 0.2284, 0.3692, 0.25], ["N", "16h", 0.225, 0.1349, 0.0949]], "relaxed_in": "r²SCAN", "starting_structure": "a calculated one from the Materials Project"}, "values": {"electronic_permittivity": 2.88, "refractive_index": 1.7, "principal_refractive_indices": [1.512, 1.539, 1.993], "birefringence": 0.481, "reflectance_below_the_gap": 0.067, "electronic_polarisability_Å3_per_formula_unit": 22.2, "electronic_permittivity_tensor": [[3.97, 0, 0], [0, 2.29, 0], [0, 0, 2.37]], "born_charges_e": [{"site": "La", "mean": 4.73, "tensor": [[6.12, 0, 0], [0, 3.87, 0], [0, 0, 4.2]]}, {"site": "C1", "mean": 1.42, "tensor": [[3.12, -1.29, 0], [-1.07, 0.8, 0], [0, 0, 0.36]]}, {"site": "C2", "mean": 1.39, "tensor": [[3.1, 0.33, 1.14], [0.14, 0.39, 0.02], [0.94, 0.1, 0.69]]}, {"site": "N1", "mean": -1.74, "tensor": [[-3.53, 0, 0], [0, -1.41, 0], [0, 0, -0.27]]}, {"site": "N2", "mean": -1.71, "tensor": [[-3.6, 0, 0], [0, -0.41, 0.15], [0, 0.32, -1.11]]}, {"site": "N3", "mean": -1.34, "tensor": [[-2.34, -1.02, 0], [-0.8, -1.05, 0], [0, 0, -0.62]]}, {"site": "N4", "mean": -1.33, "tensor": [[-2.34, 0.13, 0.92], [0.07, -0.67, -0.08], [0.71, -0.09, -0.99]]}]}, "ground_state": {"method": "r²SCAN", "program": "dft", "energy_above_hull_meV_per_atom": 279, "magnetic_order": "none"}, "run_times": {"this_property": ["HSE06 single point (32 atoms, 8 k-points): 14 s on 16 vCPUs (AMD EPYC).", "HSE06 DFPT permittivity and Born charges with their ground state (32 atoms, 8 k-points, further k-points of its own for the field's response): 76 s on 16 vCPUs (AMD EPYC).", "Together these used 24 vCPU-minutes."]}}